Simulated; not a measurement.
{"step": "Mo(C2H4)Cp2Cl* → MoCp2Cl* + C2H4*", "abbreviations": {"Cp": "cyclopentadienyl, C5H5"}, "face": "Mo(110)", "about": "Part of a network of reactions for the thermal atomic layer deposition of Mo on itself. The slab was cut from the crystal at rev-vdW-DF2's lattice (a = 3.149 Å), and is 6.7 Å thick, with its lowest 50% of atoms held. In rev-vdW-DF2's tests of this slab with Cl, CO and an adatom, a finer k-mesh than the energies' moved an energy of adsorption by up to 0.03 eV (1.5%), a wider cell (where the site was the same) by 0.02 eV (0.8%), and more held layers by 0.02 eV (0.9%), where the percentages are of those energies' mean size. ", "method": "Plane-wave PAW DFT in our DFT code. rev-vdW-DF2 made the structures and vibrations, from starts that learned potentials proposed, and r²SCAN+rVV10, optB88-vdW and RPBE are single points on those structures. optB88-vdW is close kin to rev-vdW-DF2, so their agreement shows little, and RPBE has no dispersion, so it binds large fragments too weakly. A star marks what is adsorbed. Each fragment is alone in its cell on a clean face, where a film that grows is crowded and rough. Energies are electronic, with no zero-point energy unless they say so. The slab is Mo100, with its lowest 50 atoms held, in a cell of 1.75 nm² by 22.5 Å, with a dipole correction. Its k-mesh is 2×2 shifted for structures and 3×3 for energies, which are extrapolated from a Gaussian smearing of 0.2 eV. Each energy had a search for lower electronic states. rev-vdW-DF2's also tested for a magnet, and the other methods have spin only where it found one. Wavenumbers are with the slab held still, so by the reduced mass the stretch of a bond to one of its atoms is too low, by up to about half where that atom is much the lighter. Reactants and products are each at their lowest found, and apart, from runs that aren't among those timed here. Atoms count as bonded within 1.22 times the sum of their covalent radii plus 0.1 Å, and hollows of different stacking aren't told apart.", "search": "The learned potential PET-MAD began 32 scans, and refined the lowest, which it also tried at 24 other places. Another learned potential climbed from 32 copies of the lowest tops. DFT tried 3 of the lowest paths, and a lower one may exist. Moves between sites and conformers are taken to be faster than the step. One calculator jumped between all these structures, which is the likely cause of any warning on its trajectory's energy.", "known_errors": ["Against 15 barriers of small molecules on Ru, Rh, Ir and NiAl, derived from measurements (three are those of functionals that match molecular beams, one of them RPBE), the mean absolute error was 0.41 eV (46% of the mean size) in rev-vdW-DF2, 0.50 (55%) in r²SCAN+rVV10, 0.35 (39%) in optB88-vdW and 0.16 (18%) in RPBE. On average rev-vdW-DF2 put the 7 from the gas 0.56 eV (77%) too low, the 5 splittings on the surface 0.29 eV (31%) too low and the 3 recombinations 0.28 eV (22%) too high. In rev-vdW-DF2, 29 differences between them of over 0.2 eV (0.87 on average) were 58% off, and 86% had the right sign. So rev-vdW-DF2 missed our pass mark (0.2 eV and 25%, with differences under 50% off and 85% right in sign). RPBE met it. Trends between faces are barely tested. No measured case had a halogen, a precursor or a large ligand, or was on Mo or a silicide.", "In all 26 whole reactions that were checked against tabulated enthalpies (of metal halides, carbonyls and RuO₄), all four methods put the way from the gaseous precursor to the film too far uphill, by a mean 1.6 to 1.9 eV a molecule (47% to 57% of the mean size). Their spread doesn't show this error, and how it's shared among the steps is unknown.", "A random 162 steps were searched again on PET-MAD alone, about three times as hard and from another seed. In rev-vdW-DF2 its top was over 0.1 eV lower (about 14% of a typical barrier) in 24, and that much higher in 11. Only 10 of the lower ones were converged saddles that lead to the products, and those were at most 0.5 eV lower.", "As a test of the program alone, VASP made r²SCAN+rVV10 single points on the same structures for 1099 steps of smaller fragments without spin. Its barriers differed from our DFT code's by a mean 0.004 eV (0.6% of their mean size), and by at most 0.03."], "outcome": "The top is a saddle that was converged on DFT's forces, with a negative curvature along its mode. DFT relaxations from its two sides gave the structures before and after it. Those could stop at 0.05 eV/Å, so either may be a shelf and no true minimum.", "top_above_the_reactants_eV": {"rev-vdW-DF2": 0.51, "r²SCAN+rVV10": 0.6, "optB88-vdW": 0.45, "RPBE": 0.45, "range": "0.15 eV, 30% of their mean size (0.15 eV without RPBE)"}, "reaction_energy_eV": {"rev-vdW-DF2": -0.04, "r²SCAN+rVV10": -0.01, "optB88-vdW": -0.06, "RPBE": -0.24, "range": "0.23 eV, of values near zero (0.05 eV without RPBE)", "signs": "too near zero to tell"}, "rates": {"about": "By transition-state theory, at kT/h over the highest in free energy of the top and the two sides, with no tunnelling, diffusion or count of equivalent paths. Where two fragments meet, a constant is per site, and is to be multiplied by both coverages. The adsorbate's atoms vibrate harmonically on a rigid slab, with imaginary modes and those under 50 cm⁻¹ raised to that, which understates the entropy of what is loosely bound.", "°C": [200, 300, 400], "forward": {"rev-vdW-DF2_zero_point_change_to_the_top_eV": -0.04, "rev-vdW-DF2_prefactor_over_the_top_at_300_°C_per_s": "5.1e+12", "log10_rate_constant_per_s": {"rev-vdW-DF2": [7.7, 8.7, 9.3], "r²SCAN+rVV10": [6.7, 7.8, 8.6], "optB88-vdW": [8.4, 9.2, 9.7], "RPBE": [8.3, 9.1, 9.7], "range": [1.7, 1.4, 1.1], "range_without_RPBE": [1.7, 1.4, 1.1]}}, "backward": {"rev-vdW-DF2_zero_point_change_to_the_top_eV": -0.07, "rev-vdW-DF2_prefactor_over_the_top_at_300_°C_per_s": "6.6e+12", "log10_rate_constant_per_s": {"rev-vdW-DF2": [7.7, 8.6, 9.3], "r²SCAN+rVV10": [7.0, 8.0, 8.8], "optB88-vdW": [8.1, 9.0, 9.6], "RPBE": [6.1, 7.3, 8.2], "range": [2.0, 1.7, 1.4], "range_without_RPBE": [1.1, 1.0, 0.8]}}}, "in_rev-vdW-DF2": {"apart": {"Mo(C2H4)Cp2Cl*": "Mo to 4 Mo; C to 3 Mo (×2); H to 1 Mo (×2); C to 1 Mo (×5); C to 2 Mo (×5); Cl to 2 Mo", "MoCp2Cl*": "Mo to 4 Mo; C to 2 Mo (×6); C to 1 Mo (×4); Cl to 3 Mo", "C2H4*": "C to 2 Mo; H to 1 Mo (×2); C to 3 Mo"}, "along_the_path": {"before": {"eV_against_the_top_on_the_structures_mesh": -0.38, "parting_Mo1–C5_Å": 2.33, "bonded": "Mo to 4 Mo; C to 3 Mo; H to 1 Mo (×2); C to 1 Mo (×6); C to 2 Mo (×5); Cl to 1 Mo"}, "top": {"eV_against_the_top_on_the_structures_mesh": 0.0, "parting_Mo1–C5_Å": 3.08, "bonded": "Mo to 4 Mo; C to 2 Mo (×5); H to 1 Mo; C to 3 Mo (×2); C to 1 Mo (×5); Cl to 1 Mo"}, "after": {"eV_against_the_top_on_the_structures_mesh": -0.09, "parting_Mo1–C5_Å": 3.36, "bonded": "Mo to 4 Mo; C to 2 Mo (×6); H to 1 Mo (×2); C to 3 Mo; C to 1 Mo (×5); Cl to 1 Mo"}}, "at_the_top": {"bonds_to_the_slab_Å": {"Mo1–Mo(s)": [2.47, 2.5, 2.85, 3.01], "C2–Mo(s)": [2.21, 2.44], "H4–Mo(s)": [2.14], "C5–Mo(s)": [2.46, 2.49, 2.52], "C8–Mo(s)": [2.41, 2.69], "C10–Mo(s)": [2.23], "C12–Mo(s)": [2.4, 2.66], "C14–Mo(s)": [2.32, 2.46], "C16–Mo(s)": [2.19], "C18–Mo(s)": [2.44, 2.46, 2.67], "C20–Mo(s)": [2.3], "C22–Mo(s)": [2.29], "C24–Mo(s)": [2.55, 2.6], "C26–Mo(s)": [2.16], "Cl28–Mo(s)": [2.58]}, "own_bonds_Å": {"C2–C5": 1.51, "Mo1–H6": 2.13, "C5–H6": 1.15, "C8–C10": 1.46, "C10–C12": 1.48, "C12–C14": 1.5, "Mo1–C16": 2.4, "C8–C16": 1.5, "C14–C16": 1.51, "Mo1–C20": 2.33, "C18–C20": 1.52, "C20–C22": 1.5, "C22–C24": 1.45, "C18–C26": 1.47, "C24–C26": 1.45, "Mo1–Cl28": 2.46}, "bader_charge_e": -3.1, "bader_charges_e": {"Mo1": 0.61, "C2": -0.37, "C5": -0.42, "C8": -0.24, "C10": -0.2, "C12": -0.28, "C14": -0.28, "C16": -0.34, "C18": -0.31, "C20": -0.31, "C22": -0.2, "C24": -0.2, "C26": -0.21, "Cl28": -0.61}, "work_function_eV": {"clean": 4.84, "with_it": 3.98}, "d_band_centre_of_the_bonded_atoms_when_clean_eV": -0.2, "largest_move_of_a_slab_atom_Å": 0.15, "wavenumbers_cm-1": "245i 87 95 105 128 155 158 179 190 197 203 204 206 226 252 254 270 281 290 309 365 403 405 452 489 517 529 540 575 636 677 683 691 699 721 744 752 785 829 836 854 855 866 884 889 907 913 917 951 952 963 970 984 989 1016 1018 1060 1098 1103 1108 1159 1185 1198 1232 1262 1268 1274 1285 1295 1350 2344 2557 2608 2725 2882 2920 2968 3005 3048 3049 3049 3073 3075 3092", "structure_Å": "Mo1 0.00 0.00 1.96; C2 3.00 2.55 1.91; H3 3.55 3.15 2.65; H4 3.31 1.48 2.10; C5 1.50 2.69 1.89; H6 1.01 1.80 2.45; H7 1.13 3.55 2.47; C8 -1.78 2.96 2.12; H9 -0.94 3.51 2.56; C10 -3.12 3.55 2.17; H11 -3.32 4.46 2.74; C12 -4.11 2.46 2.08; H13 -5.01 2.51 2.72; C14 -3.33 1.18 2.07; H15 -3.74 0.31 2.59; C16 -1.86 1.48 2.29; H17 -1.42 1.08 3.26; C18 -2.52 -2.40 1.94; H19 -3.33 -1.73 2.28; C20 -1.09 -2.04 2.31; H21 -1.04 -1.53 3.31; C22 -0.37 -3.36 2.27; H23 0.58 -3.49 2.80; C24 -1.37 -4.41 2.24; H25 -1.18 -5.43 2.59; C26 -2.70 -3.83 2.24; H27 -3.55 -4.26 2.76; Cl28 2.03 -1.16 2.70; Mo(s) -0.84 -1.40 0.11; Mo(s) -1.83 1.17 0.12; Mo(s) 1.96 -1.38 0.14; Mo(s) 0.99 1.20 0.00; Mo(s) 3.80 1.21 0.04; Mo(s) 2.81 3.73 0.04; Mo(s) 0.12 3.74 0.07; Mo(s) -2.60 3.80 0.02; Mo(s) -4.46 1.23 0.05; Mo(s) -5.36 3.71 0.10; Mo(s) -2.65 -3.97 0.08; Mo(s) -3.61 -1.43 -0.03; Mo(s) 0.08 -4.00 0.12"}}, "notes": ["Whatever has over nine atoms other than H is in a wider cell than the rest. Each energy is taken against its own cell's clean slab."], "doubts": ["Some of these results are doubtful; see the notes after them."], "notes_on_the_results": {"doubts": ["Mo(C2H4)Cp2Cl* has a ring that lies on the slab, and holds its Mo by only one carbon, so it's well on the way to splitting.", "MoCp2Cl* has a ring that lies on the slab, and holds its Mo by only one carbon, so it's well on the way to splitting."]}, "run_times": ["a search for a fragment's poses with the learned potential PET-MAD (128 atoms): 1,364 s on 16 vCPUs (Intel Xeon).", "a search for a step's saddles with the learned potential PET-MAD (128 atoms): 1,238 s on 16 vCPUs (AMD EPYC).", "rev-vdW-DF2 search for a saddle and its ends in our DFT code, with the learned potential PET-MAD choosing the steps, 2 runs (128 atoms): 1,384 to 2,240 s each on 16 vCPUs (AMD EPYC).", "rev-vdW-DF2 relaxation of a slab in our DFT code (100 atoms): 112 s on 16 vCPUs (AMD EPYC).", "rev-vdW-DF2 single point on a slab in our DFT code, with a search for lower electronic states, 3 runs (100 to 128 atoms): 68 to 989 s each on 16 vCPUs (AMD EPYC).", "r²SCAN+rVV10 single point on a slab in our DFT code, with a search for lower electronic states, 2 runs (100 to 128 atoms): 467 to 636 s each on 16 vCPUs (AMD EPYC, Intel Xeon).", "optB88-vdW single point on a slab in our DFT code, with a search for lower electronic states, 2 runs (100 to 128 atoms): 124 to 147 s each on 16 vCPUs (AMD EPYC).", "RPBE single point on a slab in our DFT code, with a search for lower electronic states, 2 runs (100 to 128 atoms): 85 to 94 s each on 16 vCPUs (AMD EPYC).", "searches for saddles and their ends with a learned potential, and not DFT (128 atoms): 16 s on one shared H100.", "rev-vdW-DF2 force constants of an adsorbate by finite differences in our DFT code, 5 runs (128 atoms): 1,325 to 1,828 s each on 16 vCPUs (AMD EPYC, Intel Xeon)."]}